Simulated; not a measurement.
{"formula": "DyNi4P2", "space_group": "P4_2/mnm", "property": "Bader charges", "method": {"name": "r²SCAN, with Bader's analysis of the density", "program": "our DFT code", "known_error": "In our tests on ten compounds of lanthanides with 4f in the core, our DFT code's charge on the lanthanide was 0.03 to 0.08 e higher than VASP's, and no other element's differed by more."}, "notes": ["A Bader charge is not an oxidation state: in a salt it's usually smaller, and in an alloy it also counts how the atoms share the space.", "Our own script averages the atoms' charges, and gives any maximum of the density on a bond between two like atoms of a non-metal or metalloid to those atoms.", "Electrons between the atoms, as in an electride, count as an atom's unless the density has a maximum there.", "The remaining notes are on the crystal's structure and ground state.", "Dy is calculated as trivalent, with its 4f electrons held in the core, so their moment and levels are left out. Its PAW file is pslibrary's, regenerated with an added f projector that was set by agreement with VASP."], "structure": {"cell": {"a": 7.055, "c": 3.567}, "sites": [["Dy", "2a", 0, 0, 0], ["Ni", "8i", 0.1634, 0.5842, 0], ["P", "4f", 0.2793, 0.2793, 0]], "relaxed_in": "r²SCAN", "starting_structure": "a calculated one from the Materials Project"}, "values": {"mean_charges_e": {"Dy": 1.63, "Ni": 0.0, "P": -0.81}, "mean_basin_volumes_Å3": {"Dy": 14.1, "Ni": 11.1, "P": 15.1}}, "ground_state": {"method": "r²SCAN", "program": "our DFT code", "energy_above_hull_meV_per_atom": 7, "magnetic_order_without_4f_moments": "none"}, "run_times": {"this_property": ["Our DFT code, r²SCAN single point with Bader charges (14 atoms, 504 k-points): 54 s on 4 vCPUs (AMD EPYC)."]}}